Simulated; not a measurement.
{"subject": "2H-WS₂ with V on 3.12% of the W sites (5.7×10²⁰ cm⁻³)", "series": ["Dopants on 3.12% of the W sites of 2H-WS₂ (5.7×10²⁰ cm⁻³)", "V on W in 2H-WS₂"], "host": {"name": "2H-WS₂", "space_group": "P6_3/mmc", "conventional_vectors_ang": {"a": [3.17, 0.0, 0.0], "b": [-1.585, 2.746, 0.0], "c": [0.0, 0.0, 12.494]}, "about": "Its lattice was relaxed beforehand in our DFT code, with r²SCAN+rVV10. It's the bulk layered crystal, and not a monolayer. Where the cell has several layers, only one holds a dopant.", "conduction_edge_at": "0.53 of the way from Γ to K", "valence_edge_at": "Γ"}, "cell": {"about": "One neutral dopant in a periodic cell with the undoped lattice, so the dopants form an ordered array, all of them substitutional, with no pairs, clusters or compensating defects. It doesn't show whether so much can be dissolved, or how much of it would be active in a real sample. In particular, one neutral dopant can't form a negative DX centre by taking another's electron.", "formula": "W31S64V", "nearest_dopants_apart_ang": 12.5, "vectors_ang": [[0.0, 0.0, 12.494], [6.341, 10.983, 0.0], [-6.341, 10.983, 0.0]]}, "structure": {"method": "r²SCAN+rVV10 in VASP 6.6.1 (our patched build), on a k-mesh of 3×3×3, through Γ, with our own optimiser. PBEsol first relaxed 6 starts with no symmetry in a cell of 72 atoms: the dopant on its site, with its neighbours moved out or in, with a bond broken in either of two ways, and shaken. r²SCAN+rVV10 then relaxed the lowest few there, each with the symmetry that it nearly had, and the best once more with no symmetry and a bond stretched. The lowest, and up to three others that might be lower at this concentration, were then relaxed in this cell. A form with less symmetry is taken only if it's lower by about 0.03 eV. In r²SCAN+rVV10, a dopant whose valence differs from the replaced atom's began with a moment, and unless one is given lost it, or was lower without it. A hybrid's own relaxation, which wasn't run, might trap a carrier that this leaves free.", "site": "W site, beside 6 S", "point_group": "-6m2", "keeps_the_site's_symmetry": true, "dopant's_move_ang": 0.0, "bonds_ang": ["S 2.358", "S 2.358", "S 2.358", "S 2.358", "S 2.358", "S 2.358"], "the_replaced_atom's_bonds_ang": ["S 2.409", "S 2.409", "S 2.409", "S 2.409", "S 2.409", "S 2.409"], "atoms_near_the_dopant_ang": ["V 0.000 0.000 0.000", "S 0.000 1.792 1.532", "S 0.000 1.792 -1.532", "S 1.552 -0.896 1.532", "S 1.552 -0.896 -1.532", "S -1.552 -0.896 1.532", "S -1.552 -0.896 -1.532", "W -1.581 2.745 0.000", "W 1.587 -2.742 0.000", "W 1.581 2.745 0.000", "W 3.168 -0.003 0.000", "W -1.587 -2.742 0.000", "W -3.168 -0.003 0.000", "S 3.166 1.828 1.562", "S 3.166 1.828 -1.562", "S -3.166 1.828 1.562", "S -3.166 1.828 -1.562", "S 0.000 -3.656 1.562", "S 0.000 -3.656 -1.562"]}, "lattice_strain": {"method": "r²SCAN+rVV10 in VASP 6.6.1 (our patched build): the doped cell's stress, less the undoped cell's and corrected for the plane waves' cutoff and the forces left on its atoms, over the host's stiffness. This is the strain that would free the cell, to first order, averaged over the dopant's orientations. It includes the free carriers' own effect. The bands below are at the undoped lattice, and the gap's further change is the undoped host's under this strain, in r²SCAN+rVV10.", "known_error": "Against measured lattices, for 17 dopants in Si, Ge, diamond, GaAs, GaSb and two oxides, the median error in the strain over the dopants' density was 0.25 Å³, or 9%, with every sign right, which passed our check. In those oxides, Nb's in SrTiO₃ was 1% too large, and Sn's in In₂O₃ 37% too small. It has no layered host.", "mean_linear_strain_percent": -0.173, "by_axis_percent": {"across c": 0.088, "along c": -0.695}, "linear_strain_over_the_dopants'_density_ang3": -3.02, "gap's_further_change_eV": -0.037}, "bands": {"method": "Each method is a self-consistent run in VASP 6.6.1 (our patched build) on the structure above, with a Gaussian smearing of 0.08 eV and no spin–orbit coupling. Our own script unfolds its orbitals by projecting them on the host's Bloch states. A doped cell's band edge is where most of the weight of the host's edge state has gone, so the dopant's own states may lie in the gap beyond it. Where the dopant splits degenerate states, an edge or valley is the mean of those that fold onto one k-point of the cell. Changes are from the same cell with no dopant, and an edge's own shift is against the mean potential at the cores of the host's atoms beyond the dopant's neighbours. A share on an atom is that of the weight within all the atoms' spheres. Carriers count as free where over half of their orbital (or 35%, if that gives a whole number of them) lies on the host's few states nearest the edge, or nearly all on its nearest dozen, and the edge itself holds some. Two filled orbitals that share one such state evenly count as one. The plane waves reach 330 eV, with the PAW files S_GW, V_sv and W_sv. The undoped host's Fermi surface for that many carriers comes from fine k-meshes of its primitive cell, in the same method, at 0 K, and gives the rigid bands' values. The unfolded band's shift and slope at one pair of k-points then give the values with the dopant, and those with the same carriers in a uniform background in its place. Those points lie away from the array's Bragg planes, on HSE06's surface for the nearest of 0.5, 1, 2 or 3 carriers in the cell. An ordered array also slows an orbital just by mixing in the host's states that it folds nearby, as a random alloy wouldn't. So the slope is divided by that which the same mixture of up to 14 of the nearest would have in the rigid bands. The Fermi level and the edges keep the array's repulsion between those states, except among nearly level ones, whose mean is taken. The optical mass is ne²/ε₀ωp², with ωp unscreened, so a measured plasma edge lies lower by about √ε∞. It has no enhancement by phonons. None of these functionals has the carriers' dynamical screening, which narrows a real doped crystal's gap, and only the hybrid has part of their exchange. The array folds host states near the valence edge onto each other, and the dopant's self-consistent potential mixes them. The scattering potential is the root-mean-square matrix element between those that first become nearly level, about 0.52 eV from the edge and 0.57 Å⁻¹ apart, times the cell's volume. Where a second band is nearly level at the same wavevector, the mean includes the element with it too, which may be zero by symmetry. In the Born approximation the rate of scattering between them goes as its square. It isn't a mobility, and says nothing of scattering between other states. It's left out where the dopant mixes them strongly with further levels. Levels are from the doped cell's valence edge, and their ranges are over the k-points that were run. The dopant's own are the states with over a quarter of their weight on it, within the energies that were looked at.", "known_error": "The masses missed our check against measured plasma energies: for 10 pairs of host and dopant, HSE06's median error was 32%, and the meta-GGAs' 19 to 34%. In HSE06, Mo in In₂O₃ got no mass, and counts as a miss. P in Ge was within 1%, Sn in In₂O₃ about 10% too light, C in GaAs 45% too heavy, and Nb in SrTiO₃ 65% too light. Two labs' masses for Al in ZnO themselves differ by a factor of 1.8. The rise of the absorption edge, or of the Fermi level over the valence edge, missed our check: for 10 donors in oxides and GaN, HSE06's was always above the measured one, by a median of 0.24 eV, or 82%, and the meta-GGAs' by 0.23 to 0.29 eV. It had the right order in 39 of the 41 pairs of one lab's samples that differ by over 0.05 eV. The gap's narrowing by carriers missed our check: for Si in β-Ga₂O₃ and Zn in GaAs, HSE06 gave only about 12% of that inferred from measurements, and the meta-GGAs about 5%. In our tests on F in ZnO and Al in Si, a cutoff of 620 eV with finer grids moved the meta-GGAs' change of gap, Fermi level and mass by at most 1%. For Al in 54 atoms of Si, a finer k-mesh moved HSE06's by 3%, 1% and under 1%. The array's shape matters. For 147 dopants in two shapes of cell, scaled to one concentration, r²SCAN's change of gap differed by a median of 0.012 eV (28% of it), and for one in ten by over 0.04 eV, or more than its own size. Between two shapes of cell, for 120 donors and acceptors in r²SCAN, the dopant's effect on the Fermi level differed by a median of 0.006 eV (2% of its depth), and for one in ten by over 0.04 eV (9%). Its effect on the mass differed by under 4% of the mass for nine in ten. ", "HSE06, a screened hybrid": {"k_mesh": "2×2×2, shifted off Γ", "spin": "It was run without spin.", "outcome": "Each dopant gives 1 free hole to the host's valence band, or 5.7×10²⁰ cm⁻³.", "undoped_gap_eV": 1.576, "gap_change_eV": -0.094, "conduction_edge": {"shift_eV": 0.034, "weight_kept_percent": 99, "on_the_dopant_percent": 2.7}, "valence_edge": {"shift_eV": 0.127, "weight_kept_percent": 97, "on_the_dopant_percent": 6.3}, "next_valleys": [{"band": "conduction", "at": "0.25 of the way from K to H", "from_the_edge_when_undoped_eV": 0.119, "change_eV": -0.031}], "free_holes": {"with_the_dopant": {"fermi_level_below_the_valence_edge_eV": 0.352, "fermi_level_below_the_conduction_edge_eV": 1.834, "optical_mass_in_electron_masses": 0.683, "unscreened_plasma_energy_eV": 1.08}, "undoped_in_a_uniform_background": {"gap_change_eV": -0.045, "fermi_level_below_the_valence_edge_eV": 0.395, "optical_mass_in_electron_masses": 0.672, "unscreened_plasma_energy_eV": 1.09}, "undoped_with_rigid_bands": {"fermi_level_below_the_valence_edge_eV": 0.382, "optical_mass_in_electron_masses": 0.692, "optical_mass_by_axis": {"across c": 0.658, "along c": 0.772}, "unscreened_plasma_energy_eV": 1.07, "states_at_the_fermi_level_per_eV_cm3": 2.5e+21}}, "band_at_the_fermi_surface": {"slope_over_the_undoped_band's": 1.01, "with_only_the_seven_nearest_put_down_to_the_array": 0.96, "with_the_array's_own_slowing": 0.82, "weight_kept_percent": 82, "on_the_dopant_percent": 11.0, "mostly_in_its_shell": "d", "on_the_replaced_atom_when_undoped_percent": 2.1}, "scattering_potential_for_holes_eV_ang3": 110.0, "dopant's_own_levels": [{"shell": "d", "lies": "in the conduction band", "mean_eV": 2.25, "filled_percent": 0, "on_the_dopant_percent": 26}], "energies_looked_at_eV": [-1.6, 3.0]}, "r²SCAN, a meta-GGA": {"k_mesh": "4×4×4, shifted off Γ", "spin": "It was run without spin.", "outcome": "Each dopant gives 1 free hole to the host's valence band, or 5.7×10²⁰ cm⁻³.", "undoped_gap_eV": 1.149, "gap_change_eV": -0.042, "conduction_edge": {"shift_eV": 0.031, "weight_kept_percent": 99, "on_the_dopant_percent": 3.1}, "valence_edge": {"shift_eV": 0.073, "weight_kept_percent": 97, "on_the_dopant_percent": 6.4}, "next_valleys": [{"band": "conduction", "at": "0.25 of the way from K to H", "from_the_edge_when_undoped_eV": 0.168, "change_eV": -0.031}], "free_holes": {"with_the_dopant": {"fermi_level_below_the_valence_edge_eV": 0.319, "fermi_level_below_the_conduction_edge_eV": 1.426, "optical_mass_in_electron_masses": 0.764, "unscreened_plasma_energy_eV": 1.02}, "undoped_in_a_uniform_background": {"gap_change_eV": 0.007, "fermi_level_below_the_valence_edge_eV": 0.356, "optical_mass_in_electron_masses": 0.743, "unscreened_plasma_energy_eV": 1.03}, "undoped_with_rigid_bands": {"fermi_level_below_the_valence_edge_eV": 0.357, "optical_mass_in_electron_masses": 0.741, "optical_mass_by_axis": {"across c": 0.703, "along c": 0.83}, "unscreened_plasma_energy_eV": 1.03, "states_at_the_fermi_level_per_eV_cm3": 2.6e+21}, "rigid_bands'_change_with_spin_orbit_coupling": {"fermi_level's_depth_eV": -0.001, "optical_mass_percent": 1}}, "band_at_the_fermi_surface": {"slope_over_the_undoped_band's": 0.97, "with_only_the_seven_nearest_put_down_to_the_array": 0.93, "with_the_array's_own_slowing": 0.8, "weight_kept_percent": 83, "on_the_dopant_percent": 11.0, "mostly_in_its_shell": "d", "on_the_replaced_atom_when_undoped_percent": 2.1}, "scattering_potential_for_holes_eV_ang3": 94.0}, "TASK, a meta-GGA made for band gaps": {"k_mesh": "4×4×4, shifted off Γ", "spin": "It was run without spin.", "outcome": "Each dopant gives 1 free hole to the host's valence band, or 5.7×10²⁰ cm⁻³.", "undoped_gap_eV": 1.374, "gap_change_eV": -0.054, "conduction_edge": {"shift_eV": 0.027, "weight_kept_percent": 98, "on_the_dopant_percent": 4.7}, "valence_edge": {"shift_eV": 0.081, "weight_kept_percent": 97, "on_the_dopant_percent": 6.7}, "next_valleys": [{"band": "conduction", "at": "0.25 of the way from K to H", "from_the_edge_when_undoped_eV": 0.022, "change_eV": -0.025}], "free_holes": {"with_the_dopant": {"fermi_level_below_the_valence_edge_eV": 0.329, "fermi_level_below_the_conduction_edge_eV": 1.648, "optical_mass_in_electron_masses": 0.734, "unscreened_plasma_energy_eV": 1.04}, "undoped_in_a_uniform_background": {"gap_change_eV": 0.004, "fermi_level_below_the_valence_edge_eV": 0.371, "optical_mass_in_electron_masses": 0.717, "unscreened_plasma_energy_eV": 1.05}, "undoped_with_rigid_bands": {"fermi_level_below_the_valence_edge_eV": 0.371, "optical_mass_in_electron_masses": 0.717, "optical_mass_by_axis": {"across c": 0.675}, "unscreened_plasma_energy_eV": 1.05, "states_at_the_fermi_level_per_eV_cm3": 2.5e+21}}, "band_at_the_fermi_surface": {"slope_over_the_undoped_band's": 0.98, "with_only_the_seven_nearest_put_down_to_the_array": 0.93, "with_the_array's_own_slowing": 0.79, "weight_kept_percent": 82, "on_the_dopant_percent": 12.0, "mostly_in_its_shell": "d", "on_the_replaced_atom_when_undoped_percent": 2.1}, "scattering_potential_for_holes_eV_ang3": 100.0, "dopant's_own_levels": [{"shell": "d", "lies": "in the conduction band", "mean_eV": 1.83, "range_eV": [1.6, 1.94], "filled_percent": 0, "on_the_dopant_percent": 32}], "energies_looked_at_eV": [-1.5, 2.7]}, "LAK, a meta-GGA made for gaps and bonding": {"k_mesh": "4×4×4, shifted off Γ", "spin": "It was run without spin.", "outcome": "Each dopant gives 1 free hole to the host's valence band, or 5.7×10²⁰ cm⁻³.", "undoped_gap_eV": 1.193, "gap_change_eV": -0.048, "conduction_edge": {"shift_eV": 0.031, "weight_kept_percent": 99, "on_the_dopant_percent": 3.5}, "valence_edge": {"shift_eV": 0.079, "weight_kept_percent": 97, "on_the_dopant_percent": 6.4}, "next_valleys": [{"band": "conduction", "at": "0.25 of the way from K to H", "from_the_edge_when_undoped_eV": 0.163, "change_eV": -0.031}], "free_holes": {"with_the_dopant": {"fermi_level_below_the_valence_edge_eV": 0.329, "fermi_level_below_the_conduction_edge_eV": 1.474, "optical_mass_in_electron_masses": 0.742, "unscreened_plasma_energy_eV": 1.03}, "undoped_in_a_uniform_background": {"gap_change_eV": 0.003, "fermi_level_below_the_valence_edge_eV": 0.368, "optical_mass_in_electron_masses": 0.721, "unscreened_plasma_energy_eV": 1.05}, "undoped_with_rigid_bands": {"fermi_level_below_the_valence_edge_eV": 0.368, "optical_mass_in_electron_masses": 0.72, "optical_mass_by_axis": {"across c": 0.689, "along c": 0.792}, "unscreened_plasma_energy_eV": 1.05, "states_at_the_fermi_level_per_eV_cm3": 2.6e+21}}, "band_at_the_fermi_surface": {"slope_over_the_undoped_band's": 0.97, "with_only_the_seven_nearest_put_down_to_the_array": 0.93, "with_the_array's_own_slowing": 0.8, "weight_kept_percent": 83, "on_the_dopant_percent": 11.0, "mostly_in_its_shell": "d", "on_the_replaced_atom_when_undoped_percent": 2.1}, "scattering_potential_for_holes_eV_ang3": 96.0, "dopant's_own_levels": [{"shell": "d", "lies": "in the conduction band", "mean_eV": 1.76, "range_eV": [1.56, 1.9], "filled_percent": 0, "on_the_dopant_percent": 30}], "energies_looked_at_eV": [-1.5, 2.6]}}, "run_times": ["PBEsol relaxation of a doped cell in VASP, 6 runs (72 atoms): 487 to 1,005 s each on 16 vCPUs (AMD EPYC, Intel Xeon).", "r²SCAN+rVV10 relaxation of a doped cell in VASP, 4 runs (72 to 96 atoms): 863 to 3,185 s each on 32 vCPUs (AMD EPYC).", "r²SCAN bands of the doped cell in VASP (96 atoms): 1,386 s on 32 vCPUs (AMD EPYC).", "r²SCAN+rVV10 stress of the doped cell in VASP (96 atoms): 2,042 s on 32 vCPUs (Intel Xeon).", "r²SCAN+rVV10 stress of the undoped cell in VASP (96 atoms): 2,133 s on 32 vCPUs (AMD EPYC).", "r²SCAN bands of the undoped cell in VASP (96 atoms): 1,157 s on 32 vCPUs (Intel Xeon).", "r²SCAN bands of the undoped cell with carriers in a uniform background in VASP (96 atoms): 1,119 s on 32 vCPUs (AMD EPYC).", "TASK bands of the doped cell in VASP (96 atoms): 1,664 s on 32 vCPUs (AMD EPYC).", "TASK bands of the undoped cell in VASP (96 atoms): 882 s on 32 vCPUs (AMD EPYC).", "TASK bands of the undoped cell with carriers in a uniform background in VASP (96 atoms): 948 s on 32 vCPUs (AMD EPYC).", "LAK bands of the doped cell in VASP (96 atoms): 1,331 s on 32 vCPUs (AMD EPYC).", "LAK bands of the undoped cell in VASP (96 atoms): 784 s on 32 vCPUs (Intel Xeon).", "LAK bands of the undoped cell with carriers in a uniform background in VASP (96 atoms): 858 s on 32 vCPUs (AMD EPYC).", "HSE06 bands of the doped cell in VASP (96 atoms): 26,416 s on 32 vCPUs (AMD EPYC).", "HSE06 bands of the undoped cell in VASP (96 atoms): 10,713 s on 32 vCPUs (Intel Xeon).", "HSE06 bands of the undoped cell with carriers in a uniform background in VASP (96 atoms): 14,521 s on 32 vCPUs (Intel Xeon)."]}